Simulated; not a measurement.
{"property": "migration barrier of a dopant or an impurity", "host": "CoSi2", "host_structure": "fluorite-type", "guest": "O", "defect": "interstitial O", "definition": "The highest point of the lowest path that was found on which the guest can travel without end in at least one direction, counted from the defect's lowest form (a form is a relaxed local minimum). As for diffusion in equilibrium, the path needn't pass through that form, though a guest that starts there has to get out of it first. The guest may take a host atom's site while that atom stays beside it (within 3.3 Å for the lowest form, unless the path has a lower one, and about 4.7 Å on the way). It leaves out the energy to form the defect, and any trapping at others.", "method": "Plane-wave PAW DFT in our DFT code, on the host's r²SCAN lattice, with the supercell fixed and all atoms free. Forms were relaxed from many starts and joined by climbing-image elastic bands, in r²SCAN at 420 eV, in 96 sites with 2×2×2 k-points. In all it took 47 relaxations and 50 bands in r²SCAN. r²SCAN's barrier is from single points on the deciding structures, at 520 eV with 5×5×5 k-points. It has no spin polarisation. There is no zero-point, thermal, spin–orbit or added dispersion term.", "known_errors": "r²SCAN missed 13 measured barriers of H, C, N and O in elemental metals by 0.18 eV on average (at worst 0.60 too high). No compound was checked. The search can miss a lower form or path. A second one, with other random starts and twice the effort, moved 3 of 97 barriers by over 0.1 eV. VASP, on the same structures, came within 0.02 eV of 18 r²SCAN barriers of closed-shell defects in hosts with a gap, on average, and 0.11 at worst.", "migration_barrier_eV": {"r2SCAN": 1.17}, "r2SCAN_barrier_is_for_travel": "in all three dimensions, to within about 0.05 eV", "directions": {"about": "These are r²SCAN's as relaxed, and those by extent count from form A. Directions and planes are in the conventional cell, and stand for their equivalents, which together may span more dimensions than one path does. All but the lowest had a lighter search, and so are upper bounds.", "r2SCAN_barriers_by_extent_of_travel_eV": {"in all three dimensions": 0.94}}, "path": {"about": "Structures and energies here are r²SCAN's as relaxed, before the final single points, and energies count from form A. A letter stands for all of a form's copies by symmetry, and a hop may be taken either way. Up to five of the lowest forms are listed, with those on the path. Other atoms than those named may lie well off their sites.", "forms": {"A": {"r2SCAN_energy_eV": 0.0, "is": "O between the sites. Nearest to the guest are 2 Si at 1.65 Å and 2 Co at 1.98 Å."}, "B": {"r2SCAN_energy_eV": -0.27, "is": "O 0.9 Å from a site of Co, with a displaced Co atom 3.3 Å from it. Nearest to the guest are 2 Si at 1.73 Å."}, "C": {"r2SCAN_energy_eV": -0.12, "is": "O between the sites, with a displaced Co atom 3.1 Å from it. Nearest to the guest are 3 Si at 1.73 to 1.93 Å."}, "D": {"r2SCAN_energy_eV": 0.72, "is": "O 0.8 Å from a site of Co, with a displaced Co atom 2.1 Å from it. Nearest to the guest are 2 Si at 1.77 Å and 1 Co at 2.08 Å."}}, "hops": [{"hop": 1, "between": ["A", "A"], "largest_moves": "O by 1.9 Å", "r2SCAN_energies_along_it_eV": [0.0, 0.11, 0.62, 1.13, 0.58, 0.09, 0.0], "is_the_highest": true}], "a_sequence_of_hops_that_repeats": [1], "at_the_highest_saddle": "Nearest to the guest are 1 Si at 1.68 Å, 1 Co at 1.84 Å and 2 Si at 2.02 Å."}, "r2SCAN_as_relaxed_by_sites_in_the_supercell_eV": {"96": 1.22}, "structures": {"about": "The cells are the host's r²SCAN ones. The atoms are those within 4.5 Å of the guest, in Å from it, as r²SCAN relaxed them. The saddle needn't lie beside the lowest form.", "space_group": "Fm-3m (225)", "conventional_cell_ang": [[5.315, 0.0, 0.0], [0.0, 5.315, 0.0], [0.0, 0.0, 5.315]], "supercell_ang": [[0.0, -10.63, 0.0], [-10.63, 0.0, 0.0], [0.0, 0.0, -10.63]], "lowest_form": ["O 0.00 0.00 0.00", "Si -0.01 0.00 -1.65", "Si 0.01 0.01 1.65", "Co 1.40 1.40 0.00", "Co -1.40 -1.40 0.00", "Si -0.01 -2.70 1.37", "Si -0.01 -2.70 -1.37", "Si 2.70 0.01 -1.37", "Si -2.70 0.00 1.37", "Si -2.70 0.00 -1.37", "Si 2.70 0.01 1.37", "Si 0.00 2.70 -1.37", "Si 0.00 2.70 1.37", "Co 1.34 -1.33 -2.68", "Co 1.33 -1.33 2.68", "Co -1.34 1.34 -2.68", "Co -1.34 1.34 2.68", "Si 2.66 -2.66 -1.33", "Si 2.66 -2.66 1.33", "Si -2.66 2.66 -1.33", "Si -2.66 2.66 1.33", "Si -2.68 -2.68 1.34", "Si -2.68 -2.68 -1.34", "Si 2.68 2.68 -1.33", "Si 2.68 2.68 1.34", "Si 0.00 0.00 -4.08", "Si 0.00 0.00 4.08", "Co 1.32 -3.97 0.00", "Co 3.97 -1.32 0.00", "Co -3.97 1.33 0.00", "Co -1.33 3.98 0.00"], "highest_saddle": ["O 0.00 0.00 0.00", "Si 0.23 -1.18 1.18", "Co -1.64 0.60 -0.60", "Si -0.01 1.83 0.85", "Si -0.01 -0.85 -1.83", "Si -0.13 1.90 -1.90", "Co 1.32 0.46 2.30", "Co 1.32 -2.30 -0.46", "Si 2.66 -0.90 0.90", "Si -2.80 -0.86 0.86", "Si 2.57 1.79 0.87", "Si 2.57 -0.87 -1.79", "Co 1.22 3.11 -0.49", "Co 1.22 0.49 -3.11", "Co -1.42 -2.17 2.17", "Si -2.84 1.82 0.84", "Si -2.84 -0.84 -1.82", "Si 2.57 1.80 -1.80", "Si -0.11 -0.85 3.59", "Si -0.11 -3.59 0.85", "Si -2.86 1.88 -1.88", "Co 3.88 0.46 -0.46", "Si -0.09 1.78 3.54", "Si -0.09 -3.54 -1.78", "Co -1.42 3.05 2.15", "Co -1.42 -2.15 -3.05"]}, "warnings_in_any_run_including_those_set_aside": {"cutoff_below_recommended": "The cutoff of 420 eV is below the recommended 500 eV.", "neb_electronic_states": "The barrier may be based on energies from two different electronic states.", "neb_end_point": "The last end point is at least 0.695 eV higher than another geometry on the same side of the energy maximum, so the barrier from this end point is underestimated."}, "run_times": ["a stretch of the search, which is many r²SCAN relaxations and elastic bands, in our DFT code, 4 runs (97 atoms): 2,846 to 6,239 s each on 16 vCPUs (AMD EPYC).", "r²SCAN single point, at the higher cutoff and on the finer mesh, in our DFT code, 6 runs (97 atoms): 264 to 343 s each on 16 vCPUs (AMD EPYC)."]}